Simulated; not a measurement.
{"title": "the first reaction of F• near the C–Si back bond of (*Si)CF₃, on Si(100)-(2×1), with one F on each dimer atom (after 2 F₂)", "sort": "an etchant's first reaction at a bond", "process": "chemical etching, by neutral molecules or atoms in a vacuum, with no ions, light or solvent", "equation": "the surface + F(g) → F (on its neighbour Si48), with the surface's Si36–Si48 parted", "notation": "A star marks an atom that is bound to the rest of the solid, a dot a dangling bond, and (g) one molecule or atom in the gas.", "surface": "Si(100)-(2×1), with one F on each dimer atom. C took the place of the reacting Si atom. The surface had already been through (*Si)₂(*SiF)CF + F₂(g) → (*Si)₂CF₂ + *SiF₂. Then came (*Si)₂CF₂ + F₂(g) → (*Si)CF₃ + *SiF. Each earlier step gave the lowest such product that a search found, whatever its barrier.", "molecules": ["F, fluorine atom"], "method": {"slab": "The slab was cut from the bulk crystal, with 7 atomic layers and an H-capped back. The lowest 2 layers and their H are held. For this record DFT relaxed all but the 32 held atoms of the slab's 84 (Si₅₅CH₁₆F₁₂), in a periodic cell of 10.87 by 10.87 Å at 90° (1.18 nm²) that is 25 Å high.", "dft": "Plane-wave PAW DFT, with a cutoff of 570 eV (around which the plane waves fade out), a 2×2 mesh of k-points shifted from Γ by 0.5 and 0.5 of a step, Gaussian smearing of 0.01 eV and a dipole correction. Each gas is one molecule in a box, at the same cutoff. Structures were converged on r²SCAN+rVV10's own forces, to 0.03 eV/Å unless a doubt says otherwise, by our optimiser, in which a learned potential only chooses the next point. Each energy is then a single point with a search for lower electronic states, magnetic ones included. The values in HSE06-D3(BJ), rev-vdW-DF2 and RPBE are such single points on r²SCAN+rVV10's structures, and not those methods' own minima or saddles. RPBE has no dispersion term, so can put a state that dispersion binds, as it does a large adsorbed molecule, far too high.", "search": "Paths were searched with the potential PET-MAD (PET-MAD-S 1.6, learned from r²SCAN without spin), with D3(BJ) added. From 2 choices of reacting atoms it relaxed 111 poses with the bonds half made, tried to climb from 11 of them to saddles, and drove the bonds from 10 other starts, and found 12 paths, repeats included. The choices were of these sorts: at the reacting atom; at its neighbour. 4 of the lowest paths were then tried in DFT. The record gives one that runs downhill from the gas if there is one, and otherwise the lowest, preferring those without side reactions. A lower path, or another reaction altogether, may exist. Any barrier between the gas and the path's start wasn't searched for in DFT. Beside those counts, a second search from 24 new starts, with another learned potential, offered DFT two further paths. The path that is given came from it. Paths that begin after some other reaction were refused. That was so for 1 of the first search's tries, so another reaction may come first.", "clusters": "A value “on a cluster” is the slab's in HSE06-D3(BJ), plus the named method's less HSE06-D3(BJ)'s on CH18FSi8, which is cut from each structure around the reacting atoms, with H on its 18 cut bonds. A gas is its own cluster. Those runs are the DFT code's, all-electron and scalar-relativistic, with the functionals in x2c-TZVPPall with added diffuse functions, and with no counterpoise correction. CCSD(T) is on restricted Hartree–Fock orbitals, with a frozen core and frozen natural orbitals, in x2c-TZVPPall, and MP2 adds the step to x2c-QZVPPall with diffuse functions, without extrapolating. Whatever the cluster leaves out, such as most of a molecule's binding by dispersion, stays the hybrid's. As a test of the cut, the change from r²SCAN+rVV10 to HSE06-D3(BJ) in the reaction energy differs by 0.02 eV between cluster and slab, or 0% of that value.", "zero_point_terms": "They are harmonic, from the vibrations of 6 atoms at and around the reacting bonds, with all the others held.", "warnings": "The optimiser's points go through the program's interface for dynamics, which can warn of a trajectory's energy whenever the search jumps to an unrelated structure. A real change of electronic state at a given structure shows against its single point, and is then listed as a doubt."}, "known_errors": ["For five abstractions of H from silanes and germane by H or Br atoms in the gas, whose measured activation energies are 0.03 to 0.22 eV, r²SCAN+rVV10 and HSE06-D3(BJ) gave no barrier, and CCSD(T) on r²SCAN+rVV10's paths was 67% too low, so all missed our mark. The highest step of one atom's removal didn't predict the measured activation energies of eight whole etches of Si and SiO₂, and missed our mark. Three of those, all by halogens or their atoms, had a stage for which no path to a stable product was found, and the other five were off by 0.8 eV on average (about 80%).", "In a random 44 steps with a whole barrier, a harder search from another seed moved that by a mean 0.04 eV (3%), and lowered no highest saddle by over 0.05 eV, but in two it found only a barrier 0.3 or 0.5 eV (5 or 48%) higher. Of eight with a partial or stray path, it lowered one by 1.05 eV (75% of those barriers' mean). Of 11 with no barrier, it gave a saddle in one. ", "Energies are electronic ones, extrapolated to no smearing, with no zero-point, thermal or entropy terms and no spin–orbit coupling. They hold for this slab and coverage, and the slab's size wasn't varied for this case.", "A surface that earlier steps prepared may not be in its lowest form. ", "Only this bond was searched, so the etchant may react more easily at another. "], "doubts": ["Semilocal DFT spreads an unpaired electron too widely, which usually lowers a radical's barriers, and can remove them.", "Some of these results are doubtful; see the notes after them."], "reacting_bonds": {"mechanism_searched": "A search for the cleavage of just this bond found no path from the whole etchant and surface. So this one asked only for the radical's binding to either of its atoms, and the equation tells what followed.", "how_the_search_began": "at its neighbour", "bonds_to_form": ["Si48–F85"]}, "outcome": "No barrier was found along this path. DFT followed it downhill to the reacted state. It starts 2.41 eV below the reactants apart, with the gas's nearest atom 1.7 Å from one of the surface's. That took a rough scan of the bonds' lengths out of a shallow minimum, which rose by no more than 0.03 eV.", "values": [{"quantity": "barrier from the path's start to its end", "definition": "No saddle was found, in r²SCAN+rVV10. The other methods didn't test that.", "eV": {"r²SCAN+rVV10": 0.0}}, {"quantity": "reaction energy", "definition": "The energy of the path's end less that of the reactants apart. It's negative where the step releases energy. The product is the minimum in which this path ends, and may not be the lowest.", "eV": {"r²SCAN+rVV10": -3.55, "CCSD(T) on a cluster": -3.31, "HSE06-D3(BJ)": -3.31, "rev-vdW-DF2": -3.64, "RPBE": -3.11, "ωB97M-V on a cluster": -3.43}, "agreement": "The slab's 3 methods with dispersion agree on the sign, and span 0.33 eV, or 9% of r²SCAN+rVV10's value. RPBE, without dispersion, has the same sign as r²SCAN+rVV10.", "zero_point_term_to_add_eV": {"r²SCAN+rVV10": 0.06}}], "notes": ["CCSD(T) on a cluster gave no energy for the path's start. A closed shell or a doublet on the cluster can't stand for the slab's spin.", "HSE06-D3(BJ)'s values, and those on a cluster that build on them, are less sure, since the program warned of the path's start and the path's end (dispersion reference change).", "ωB97M-V on a cluster gave no energy for the path's start. A closed shell or a doublet on the cluster can't stand for the slab's spin."], "states": {"about": "All of these are r²SCAN+rVV10's, unless a key names another method. An atom's number is its place in the cell, and a bonded neighbour is any atom within about 1.3 times the sum of the covalent radii, which at a saddle can be a mere contact. Energies count from the surface before the step, with any arriving gas far away. Bader's charges are left out where their basins were doubtful, and on a slab with covalent bonds between like atoms, where their signs can mislead. Löwdin's are on another scale, and are too positive by the electrons that their orbitals miss, as their mean shows. Atoms' moments are Hirshfeld's. A slab's gap and edges are those of the whole thin slab at its k-points, surface states and underside included, so they aren't the material's own. Those points omit Γ, so they can overstate even the slab's gap, and serve only to compare states. The dipole is the whole cell's, and is positive where its positive end is on top.", "in_order": [{"state": "the surface before the step", "is": "a minimum", "bonded_neighbours_Å": {"Si48": "C49 1.98, Si33 2.36, Si56 2.36, Si36 2.40"}, "loewdin_charges_e": {"Si48": 0.23, "mean of all atoms": 0.05}, "gap_eV": {"r²SCAN+rVV10": 1.59, "HSE06-D3(BJ)": 2.05}, "band_edges_from_the_vacuum_eV": {"r²SCAN+rVV10": {"highest_filled": -6.82, "lowest_empty": -5.23}, "HSE06-D3(BJ)": {"highest_filled": -7.21, "lowest_empty": -5.16}}, "dipole_e_Å": -1.04}, {"state": "the arriving gas", "is": "an atom of F", "bonded_neighbours_Å": {"F85": "none"}, "loewdin_charges_e": {"F85": 0.0, "mean of all atoms": 0.0}, "moments_muB": {"molecule": 1.0, "F85": 1.0}}, {"state": "the path's start", "is": "a minimum", "energy_eV": -2.41, "lengths_Å": {"Si48–F85": 2.72}, "bonded_neighbours_Å": {"Si48": "C49 1.96, Si33 2.34, Si56 2.34, Si36 2.36", "F85": "Si36 1.72"}, "loewdin_charges_e": {"Si48": 0.2, "F85": -0.5, "mean of all atoms": 0.05}, "gap_eV": {"r²SCAN+rVV10": 0.0, "HSE06-D3(BJ)": 0.0}, "dipole_e_Å": -1.19, "other_bonds_since_the_reactants": "Si36–F85 formed"}, {"state": "the path's end", "is": "a minimum", "energy_eV": -3.55, "lengths_Å": {"Si48–F85": 1.63}, "bonded_neighbours_Å": {"Si48": "F85 1.63, C49 1.95, Si56 2.35, Si33 2.38", "F85": "Si48 1.63"}, "loewdin_charges_e": {"Si48": 0.74, "F85": -0.46, "mean of all atoms": 0.05}, "moments_muB": {"cell": -1.0, "Si36": -0.41}, "gap_eV": {"r²SCAN+rVV10": 0.79, "HSE06-D3(BJ)": 1.12}, "dipole_e_Å": -1.14, "other_bonds_since_the_reactants": "Si36–Si48 parted"}]}, "structures": {"about": "Positions in Å of the reacting groups and the atoms that hold them, with the vacuum along +z. The minima and saddles are r²SCAN+rVV10's. The slab is periodic in its plane, so two bonded atoms may be printed a cell apart.", "the path's start": "Si33 -0.11 5.40 12.40; Si36 2.98 3.11 12.82; Si48 1.05 3.98 13.85; C49 1.13 5.11 15.46; Si56 0.40 2.04 14.98; F85 3.77 4.08 14.01", "the path's end": "Si33 -0.01 5.46 12.50; Si36 2.75 2.59 12.17; Si48 1.21 4.27 14.17; C49 0.98 5.30 15.80; Si56 0.54 2.16 14.97; F85 2.82 4.43 14.00"}, "notes_on_the_results": {"doubts": ["By the path's end, Si36–Si48 parted too. The search didn't ask for that, and the energies include it.", "In the path's start the total moment doesn't fit the number of electrons, since levels are partly filled over the k-points. That is no true spin state of one reacting site."]}, "run_times": ["r²SCAN+rVV10 relaxation, with the learned potential PET-MAD choosing the steps, 15 runs (80 to 85 atoms): 41 to 4,222 s each on 16 vCPUs (AMD EPYC, Intel Xeon).", "r²SCAN+rVV10 single point, with a search for lower electronic states, 17 runs (80 to 85 atoms): 57 to 600 s each on 16 vCPUs (AMD EPYC, Intel Xeon).", "search for the lowest product with the learned potential PET-MAD and D3(BJ), 3 runs (82 to 85 atoms): 78 to 217 s each on 16 vCPUs (AMD EPYC).", "r²SCAN+rVV10 relaxation of a molecule in the DFT code, with the learned potential PET-MAD choosing the steps, 4 runs (1 to 5 atoms): 16 to 97 s each on 8 vCPUs (AMD EPYC, Intel Xeon).", "r²SCAN+rVV10 single point of a molecule in the DFT code, with a search for lower electronic states, 4 runs (1 to 5 atoms): 18 to 58 s each on 8 vCPUs (AMD EPYC, Intel Xeon).", "relaxations with the learned potential PET-MAD and D3(BJ) (84 atoms): 290 s on 8 vCPUs (Intel Xeon).", "search for the step's paths with the learned potential PET-MAD and D3(BJ), 2 runs (85 atoms): 787 to 1,005 s each on 16 vCPUs (AMD EPYC, Intel Xeon).", "starts for a second search with the learned potential PET-MAD and D3(BJ), 2 runs (85 atoms): 207 to 297 s each on 8 vCPUs (AMD EPYC).", "searches for saddles and their ends with a learned potential, and not DFT, 2 runs (85 atoms): 63 to 116 s each on one shared H100.", "r²SCAN+rVV10 search for saddles and their ends in the DFT code, with the learned potential PET-MAD choosing the steps, 2 runs (85 atoms): 2,530 to 11,272 s each on 16 vCPUs (Intel Xeon).", "first guesses at the step's saddles with the learned potential PET-MAD and D3(BJ) (85 atoms): 171 s on 16 vCPUs (AMD EPYC).", "relaxations with a learned potential, and not DFT (80 atoms): 7 s on one shared H100.", "checks of the proposed structures with the learned potential PET-MAD and D3(BJ) (85 atoms): 41 s on 8 vCPUs (AMD EPYC).", "rev-vdW-DF2 single point of a molecule in the DFT code, with a search for lower electronic states, 2 runs (1 to 5 atoms): 17 to 54 s each on 8 vCPUs (AMD EPYC, Intel Xeon).", "RPBE single point of a molecule in the DFT code, with a search for lower electronic states, 2 runs (1 to 5 atoms): 8 to 26 s each on 8 vCPUs (AMD EPYC, Intel Xeon).", "HSE06-D3(BJ) single point of a molecule in the DFT code, with a search for lower electronic states, 2 runs (1 to 5 atoms): 10 to 56 s each on 8 vCPUs (AMD EPYC, Intel Xeon).", "rev-vdW-DF2 single point, with a search for lower electronic states, 3 runs (80 to 85 atoms): 38 to 357 s each on 16 vCPUs (AMD EPYC, Intel Xeon).", "RPBE single point, with a search for lower electronic states, 3 runs (80 to 85 atoms): 43 to 412 s each on 16 vCPUs (Intel Xeon).", "HSE06-D3(BJ) single point, with a search for lower electronic states, 3 runs (80 to 85 atoms): 16 to 47 s each on one H100.", "r²SCAN+rVV10 force constants by finite differences in the DFT code, 6 runs (80 to 85 atoms): 511 to 5,148 s each on 16 vCPUs (AMD EPYC 9755, Intel Xeon).", "r²SCAN+rVV10 force constants by finite differences in the DFT code, 2 runs (1 to 5 atoms): 24 to 333 s each on 8 vCPUs (AMD EPYC, Intel Xeon).", "single points on a second search's paths with the learned potential PET-MAD and D3(BJ) (85 atoms): 54 s on 4 vCPUs (Intel Xeon).", "rev-vdW-DF2 single points on 2 structures in the DFT code, with a search for lower electronic states (85 atoms): 311 s on 16 vCPUs (Intel Xeon).", "RPBE single points on 2 structures in the DFT code, with a search for lower electronic states (85 atoms): 275 s on 16 vCPUs (Intel Xeon).", "HSE06-D3(BJ) single points on 2 structures in the DFT code, with a search for lower electronic states (85 atoms): 31 s on one H100.", "single points of a molecule or a capped cluster in HSE06-D3(BJ), ωB97M-V, r²SCAN+rVV10, in a triple-zeta basis, in the DFT code, 3 runs (1 to 28 atoms): 3 to 62 s each on 8 vCPUs (AMD EPYC, Intel Xeon).", "CCSD(T) of a molecule or a capped cluster in a triple-zeta basis, with MP2 in a quadruple-zeta one, in the DFT code, 2 runs (27 to 28 atoms): 170 to 1,122 s each on 32 vCPUs (Intel Xeon).", "CCSD(T) of a molecule or a capped cluster in a triple-zeta basis, with MP2 in a quadruple-zeta one, in the DFT code (1 atoms): 5 s on 8 vCPUs (AMD EPYC).", "search for open lines to the bond with the learned potential PET-MAD and D3(BJ) (85 atoms): 831 s on 16 vCPUs (AMD EPYC).", "r²SCAN+rVV10 search for a direct attack in the DFT code, with the learned potential PET-MAD choosing the steps, 5 runs (85 atoms): 3,196 to 7,693 s each on 16 vCPUs (AMD EPYC, Intel Xeon)."]}